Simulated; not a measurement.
{"title": "H₂O breaking the Ge–Ge back bond of (*Ge)₂GeBr₂, on Ge(111), with one Br on each top Ge atom (after 1 Br₂)", "sort": "cleavage of a back bond", "process": "chemical etching, by neutral molecules or atoms in a vacuum, with no ions, light or solvent", "equation": "(*Ge)₂GeBr₂ + H₂O(g) → (*Ge)GeBr₂(OH) + *GeH", "notation": "A star marks an atom that is bound to the rest of the solid, a dot a dangling bond, and (g) one molecule or atom in the gas.", "surface": "Ge(111), with one Br on each top Ge atom. It was made from the H-ended face, with Br in place of each H. The surface had already been through (*Ge)₃GeBr + Br₂(g) → (*Ge)₂GeBr₂ + *GeBr. Each earlier step gave the lowest such product that a search found, whatever its barrier. A freer search of one of those steps ended with another bond broken, and the search for this step didn't start from that form, whatever its energy. Br74 also leans on Ge37, at 2.7 Å, which the site's formula leaves out. Br74 also leans on Ge40, at 2.7 Å, which the site's formula leaves out.", "molecules": ["H₂O, water"], "series": [{"series": "A molecule breaks one of a surface atom's bonds (the proton's relay: none; the surface: Ge(111), with one Br on each top Ge atom; the site: 1; the bond: to *Ge (a back bond); the atom's end groups: Br₂; the atom's bonds to the solid: 2; the earlier steps: 1 × Br₂)", "what_changes": "the etchant", "here": "H₂O"}, {"series": "A molecule breaks one of a surface atom's bonds (the etchant: H₂O; the proton's relay: none; the atom's end groups: Br₂; the atom's bonds to the solid: 2; the earlier steps: 1 × Br₂; the kind of bond: one to the solid)", "what_changes": "the surface and its site", "here": "Ge(111), with one Br on each top Ge atom; site 1; (*Ge)₂GeBr₂; bond to *Ge (a back bond)"}, {"series": "A molecule breaks one of a surface atom's bonds (the etchant: H₂O; the proton's relay: none; the surface: Ge(111), with one Br on each top Ge atom; the site: 1; the atom's end groups at first: Br; the kind of bond: one to the solid; the earlier steps' gas: Br₂)", "what_changes": "the number of earlier steps on that atom", "here": "1, (*Ge)₂GeBr₂, bond to *Ge (a back bond)"}, {"series": "A molecule breaks one of a surface atom's bonds (the etchant: H₂O; the proton's relay: none; the surface: Ge(111), with one X on each top Ge atom; the site: 1; the bond: to *Ge (a back bond); the atom's end groups: X₂; the atom's bonds to the solid: 2; the earlier steps: 1 × X₂)", "what_changes": "the halogen X", "here": "Br"}], "method": {"slab": "The slab was cut from the bulk crystal, with 3 bilayers and an H-capped back. The lowest bilayer and its H are held. For this record DFT relaxed all but the 27 held atoms of the slab's 74 (Ge₅₄H₉Br₁₁), in a periodic cell of 12.00 by 12.00 Å at 120° (1.25 nm²) that is 30 Å high.", "dft": "Plane-wave PAW DFT, with a cutoff of 540 eV (around which the plane waves fade out), a 2×2 mesh of k-points shifted from Γ by 0.5 and 0.5 of a step, Gaussian smearing of 0.01 eV and a dipole correction. Each gas is one molecule in a box, at the same cutoff. Structures were converged on r²SCAN+rVV10's own forces, to 0.03 eV/Å unless a doubt says otherwise, by our optimiser, in which a learned potential only chooses the next point. Each energy is then a single point with a search for lower electronic states, magnetic ones included. The values in HSE06-D3(BJ), rev-vdW-DF2 and RPBE are such single points on r²SCAN+rVV10's structures, and not those methods' own minima or saddles. RPBE has no dispersion term, so can put a state that dispersion binds, as it does a large adsorbed molecule, far too high.", "search": "Paths were searched with the potential PET-MAD (PET-MAD-S 1.6, learned from r²SCAN without spin), with D3(BJ) added. From 2 choices of reacting atoms it relaxed 112 poses with the bonds half made, tried to climb from 17 of them to saddles, and drove the bonds from 26 other starts, and found 3 paths, repeats included. 3 of the lowest paths were then tried in DFT. The record gives one that runs downhill from the gas if there is one, and otherwise the lowest, preferring those without side reactions. Each saddle has a negative curvature in DFT, and was followed down on both sides. A lower path, or another reaction altogether, may exist. Any barrier between the gas and the path's start wasn't searched for in DFT. Beside those counts, a second search from 40 new starts, with another learned potential, offered DFT no further path. The lowest product was also sought by a second search, from new starts. Adsorbed forms were then sought again, by 32 relaxations on PET-MAD, this time also keeping those in which a proton passes to a base. DFT relaxed none of the new forms.", "zero_point_terms": "They are harmonic, from the vibrations of 13 atoms at and around the reacting bonds, with all the others held.", "warnings": "The optimiser's points go through the program's interface for dynamics, which can warn of a trajectory's energy whenever the search jumps to an unrelated structure. A real change of electronic state at a given structure shows against its single point, and is then listed as a doubt."}, "known_errors": ["Where 17 saddles from the same search were set against experiments, mostly for small molecules on silicon and metals, r²SCAN+rVV10's energy from the gas was off by 0.38 eV on average (70% of their mean size), and too low in 16. Against seven measured activation energies of eliminations from silanes, halodisilanes and germanes in the gas, r²SCAN+rVV10 with zero-point terms was off by 0.18 eV on average (8%), and missed our mark on the changes between like reactions (0.28 eV off, or about 100% of their mean size). On those molecules ωB97M-V (7%) and CCSD(T) (5%) met our marks. The highest step of one atom's removal didn't predict the measured activation energies of eight whole etches of Si and SiO₂, and missed our mark. Three of those, all by halogens or their atoms, had a stage for which no path to a stable product was found, and the other five were off by 0.8 eV on average (about 80%).", "In a random 44 steps with a whole barrier, a harder search from another seed moved that by a mean 0.04 eV (3%), and lowered no highest saddle by over 0.05 eV, but in two it found only a barrier 0.3 or 0.5 eV (5 or 48%) higher. Of eight with a partial or stray path, it lowered one by 1.05 eV (75% of those barriers' mean). Of 11 with no barrier, it gave a saddle in one. ", "Energies are electronic ones, extrapolated to no smearing, with no zero-point, thermal or entropy terms and no spin–orbit coupling. They hold for this slab and coverage, and the slab's size wasn't varied for this case.", "A lower adsorbed form may still lie nearby. ", "A surface that earlier steps prepared may not be in its lowest form. "], "doubts": ["Some of these results are doubtful; see the notes after them."], "reacting_bonds": {"mechanism_searched": "The reacting Ge atom gains OH, and the Ge atom from which it parts gains H.", "site_and_mechanism": "directly", "bonds_to_form": ["Ge46–O75", "Ge40–H76"], "bonds_to_break": ["O75–H76", "Ge46–Ge40"]}, "outcome": "One saddle was found on the path.", "values": [{"quantity": "barrier, for a later part of the step, with further reactions", "definition": "The energy of the saddle less that of the path's start. It isn't that of the equation as written, since other bonds have changed too (in the saddle, Ge37–Ge46 and Ge39–Br74 parted or parting; in the path's start, Ge37–Ge46 and Ge39–Br74 parted).", "eV": {"r²SCAN+rVV10": 0.73, "HSE06-D3(BJ)": 0.8, "rev-vdW-DF2": 0.86, "RPBE": 1.13}, "agreement": "The slab's 3 methods with dispersion span 0.13 eV, or 18% of r²SCAN+rVV10's value.", "zero_point_term_to_add_eV": {"r²SCAN+rVV10": -0.13}}, {"quantity": "saddle's energy from the gas, for a later part of the step, with further reactions", "definition": "The energy of the saddle less that of the reactants apart. It's negative where the saddle lies below the gas's level. It isn't that of the equation as written, since other bonds have changed too (in the saddle, Ge37–Ge46 and Ge39–Br74 parted or parting).", "eV": {"r²SCAN+rVV10": -1.44, "HSE06-D3(BJ)": -0.94, "rev-vdW-DF2": -1.44, "RPBE": -1.99}, "agreement": "The slab's 3 methods with dispersion agree on the sign, and span 0.50 eV, or 35% of r²SCAN+rVV10's value. RPBE, without dispersion, has the same sign as r²SCAN+rVV10.", "zero_point_term_to_add_eV": {"r²SCAN+rVV10": -0.1}}, {"quantity": "reverse barrier, for a part of the step, with further reactions", "definition": "The energy of the saddle less that of the path's end. It isn't that of the equation as written, since other bonds have changed too (in the saddle, Ge37–Ge46 and Ge39–Br74 parted or parting; in the path's end, Ge37–Ge46 and Ge39–Br74 parted).", "eV": {"r²SCAN+rVV10": 1.03, "HSE06-D3(BJ)": 1.08, "rev-vdW-DF2": 0.88, "RPBE": 1.38}, "agreement": "The slab's 3 methods with dispersion span 0.20 eV, or 19% of r²SCAN+rVV10's value.", "zero_point_term_to_add_eV": {"r²SCAN+rVV10": -0.07}}, {"quantity": "reaction energy, with further reactions", "definition": "The energy of the path's end less that of the reactants apart. It's negative where the step releases energy. The product is the minimum in which this path ends, and may not be the lowest. It isn't that of the equation as written, since other bonds have changed too (in the path's end, Ge37–Ge46 and Ge39–Br74 parted).", "eV": {"r²SCAN+rVV10": -2.47, "HSE06-D3(BJ)": -2.02, "rev-vdW-DF2": -2.32, "RPBE": -3.37}, "agreement": "The slab's 3 methods with dispersion agree on the sign, and span 0.45 eV, or 18% of r²SCAN+rVV10's value. RPBE, without dispersion, has the same sign as r²SCAN+rVV10.", "zero_point_term_to_add_eV": {"r²SCAN+rVV10": -0.03}}], "notes": ["No rate is given, since the barrier or the vibrations that were calculated don't support one.", "HSE06-D3(BJ)'s values are less sure, since the program warned of the surface before the step, the path's start, the saddle and the path's end (dispersion reference change, gap may close)."], "states": {"about": "All of these are r²SCAN+rVV10's, unless a key names another method. An atom's number is its place in the cell, and a bonded neighbour is any atom within about 1.3 times the sum of the covalent radii, which at a saddle can be a mere contact. Energies count from the surface before the step, with any arriving gas far away. An imaginary wavenumber is from DFT's curvature along a direction that the optimiser's model gave, so its size is a lower limit. Stiff vibrations are the harmonic ones above 1300 cm⁻¹, of the atoms around the reacting bonds alone. Bader's charges are left out where their basins were doubtful, and on a slab with covalent bonds between like atoms, where their signs can mislead. Löwdin's are on another scale, and are too positive by the electrons that their orbitals miss, as their mean shows. A slab's gap and edges are those of the whole thin slab at its k-points, surface states and underside included, so they aren't the material's own. Those points omit Γ, so they can overstate even the slab's gap, and serve only to compare states. Where a molecule has no bound empty level, its LUMO is a state of its box. The dipole is the whole cell's, and is positive where its positive end is on top.", "in_order": [{"state": "the surface before the step", "is": "a minimum", "lengths_Å": {"Ge46–Ge40": 2.89}, "bonded_neighbours_Å": {"Ge40": "Ge50 2.40, Ge49 2.44, Ge31 2.59, Ge46 2.89, Br74 2.73", "Ge46": "Br73 2.35, Br64 2.39, Ge37 2.89, Ge40 2.89"}, "loewdin_charges_e": {"Ge40": 0.03, "Ge46": 0.34, "mean of all atoms": 0.03}, "gap_eV": {"r²SCAN+rVV10": 0.82, "HSE06-D3(BJ)": 1.06}, "band_edges_from_the_vacuum_eV": {"r²SCAN+rVV10": {"highest_filled": -5.96, "lowest_empty": -5.15}, "HSE06-D3(BJ)": {"highest_filled": -6.11, "lowest_empty": -5.04}}, "dipole_e_Å": -0.96}, {"state": "the arriving gas", "is": "a molecule of H₂O", "lengths_Å": {"O75–H76": 0.96}, "stiff_vibrations_per_cm": [1642, 3811, 3913], "bonded_neighbours_Å": {"O75": "H76 0.96, H77 0.96", "H76": "O75 0.96"}, "loewdin_charges_e": {"O75": -0.73, "H76": 0.43, "mean of all atoms": 0.04}, "homo_lumo_gap_eV": {"r²SCAN+rVV10": 7.22, "HSE06-D3(BJ)": 7.97}}, {"state": "the path's start", "is": "a minimum", "energy_eV": -2.17, "lengths_Å": {"Ge46–O75": 1.87, "Ge40–H76": 3.68, "O75–H76": 1.03, "Ge46–Ge40": 5.61}, "stiff_vibrations_per_cm": [1547, 2541, 2715], "bonded_neighbours_Å": {"Ge40": "Ge31 2.48, Ge50 2.50, Ge49 2.51", "Ge46": "O75 1.87, Br74 2.23, Br73 2.25, Br64 2.26", "O75": "H76 1.03, H77 1.03, Ge46 1.87", "H76": "O75 1.03"}, "loewdin_charges_e": {"Ge40": -0.05, "Ge46": 0.96, "O75": -0.58, "H76": 0.36, "mean of all atoms": 0.03}, "gap_eV": {"r²SCAN+rVV10": 0.27, "HSE06-D3(BJ)": 0.29}, "dipole_e_Å": -0.05, "other_bonds_since_the_reactants": "Ge46–Br74 formed, and Ge37–Ge46, Ge37–Br74, Ge39–Br74 and Ge40–Br74 parted"}, {"state": "the saddle", "is": "a saddle", "energy_eV": -1.44, "lengths_Å": {"Ge46–O75": 1.85, "Ge40–H76": 1.86, "O75–H76": 1.3, "Ge46–Ge40": 4.78}, "angles_deg": {"H76–O75–Ge46": 144, "Ge40–Ge46–O75": 22, "O75–H76–Ge40": 167, "Ge46–Ge40–H76": 13}, "imaginary_wavenumber_per_cm": 1201, "stiff_vibrations_per_cm": [1345, 3271], "bonded_neighbours_Å": {"Ge40": "H76 1.86, Ge49 2.46, Ge50 2.48, Ge31 2.54", "Ge46": "O75 1.85, Br74 2.24, Br64 2.27, Br73 2.28", "O75": "H77 0.99, Ge46 1.85", "H76": "Ge40 1.86"}, "loewdin_charges_e": {"Ge40": -0.1, "Ge46": 0.96, "O75": -0.61, "H76": 0.23, "mean of all atoms": 0.03}, "gap_eV": {"r²SCAN+rVV10": 0.28, "HSE06-D3(BJ)": 0.38}, "dipole_e_Å": -0.57, "other_bonds_since_the_reactants": "Ge46–Br74 formed, and Ge37–Ge46, Ge37–Br74, Ge39–Br74 and Ge40–Br74 parted"}, {"state": "the path's end", "is": "a minimum", "energy_eV": -2.47, "lengths_Å": {"Ge46–O75": 1.75, "Ge40–H76": 1.54, "O75–H76": 3.18, "Ge46–Ge40": 5.88}, "stiff_vibrations_per_cm": [2014, 3636], "bonded_neighbours_Å": {"Ge40": "H76 1.54, Ge49 2.43, Ge50 2.44, Ge31 2.44", "Ge46": "O75 1.75, Br74 2.27, Br64 2.29, Br73 2.29", "O75": "H77 0.97, Ge46 1.75", "H76": "Ge40 1.54"}, "loewdin_charges_e": {"Ge40": 0.06, "Ge46": 1.02, "O75": -0.7, "H76": -0.01, "mean of all atoms": 0.03}, "gap_eV": {"r²SCAN+rVV10": 0.34, "HSE06-D3(BJ)": 0.51}, "dipole_e_Å": -0.94, "other_bonds_since_the_reactants": "Ge46–Br74 formed, and Ge37–Ge46, Ge37–Br74, Ge39–Br74 and Ge40–Br74 parted"}]}, "structures": {"about": "Positions in Å of the reacting groups and the atoms that hold them, with the vacuum along +z. The minima and saddles are r²SCAN+rVV10's. The slab is periodic in its plane, so two bonded atoms may be printed a cell apart.", "the path's start": "Ge31 5.98 8.08 11.67; Ge40 5.63 7.89 14.12; Ge46 4.02 7.65 19.49; Ge49 7.86 6.97 14.80; Ge50 6.00 10.29 14.70; Br64 5.79 8.62 20.50; Br73 2.05 8.30 20.36; Br74 4.25 5.47 19.13; O75 4.03 8.37 17.77; H76 4.83 8.96 17.55; H77 3.22 8.97 17.54", "the saddle": "Ge31 5.93 8.06 11.78; Ge40 5.85 8.02 14.32; Ge46 4.48 7.50 18.87; Ge49 8.02 6.98 14.82; Ge50 6.11 10.44 14.77; Br64 6.20 8.59 19.89; Br73 2.54 8.20 19.83; Br74 4.71 5.29 19.12; O75 4.32 7.82 17.06; H76 4.93 7.73 15.91; H77 3.73 8.61 16.95", "the path's end": "Ge31 6.00 8.08 11.62; Ge40 6.12 8.13 14.06; Ge46 3.87 7.17 19.40; Ge49 8.09 6.94 14.85; Ge50 6.07 10.44 14.83; Br64 5.75 8.21 20.19; Br73 2.03 8.17 20.33; Br74 3.94 4.98 19.99; O75 3.78 7.25 17.65; H76 4.91 7.42 14.68; H77 3.39 8.10 17.39"}, "notes_on_the_results": {"doubts": ["The layer is crowded, with a Br of the reacting atom 3.31 Å from another atom's, and the energies include that strain or its relief.", "At the path's start Ge40–Ge46 parted already. No saddle was located for that, and one may lie higher.", "By the path's start, Ge37–Ge46, Ge37–Br74, Ge39–Br74 and Ge40–Br74 parted too. The equation doesn't show that, and the energies include it.", "One of the potential's lowest adsorbed complexes reacted as DFT relaxed it, by this step or another, so there may be a way with no barrier.", "In the surface before the step Br74 lies 2.8 Å under Ge46, where it may not get directly from the gas."]}, "run_times": ["r²SCAN+rVV10 relaxation, with the learned potential PET-MAD choosing the steps, 13 runs (72 to 77 atoms): 64 to 1,160 s each on 16 vCPUs (AMD EPYC, Intel Xeon).", "r²SCAN+rVV10 single point, with a search for lower electronic states, 16 runs (72 to 77 atoms): 94 to 575 s each on 16 vCPUs (AMD EPYC, AMD EPYC 9755, Intel Xeon, Intel Xeon 6975P-C).", "search for the lowest product with the learned potential PET-MAD and D3(BJ), 3 runs (74 to 77 atoms): 361 to 394 s each on 16 vCPUs (AMD EPYC).", "r²SCAN+rVV10 relaxation of a molecule in the DFT code, with the learned potential PET-MAD choosing the steps, 2 runs (2 to 3 atoms): 9 s each on 8 vCPUs (AMD EPYC).", "r²SCAN+rVV10 single point of a molecule in the DFT code, with a search for lower electronic states, 2 runs (2 to 3 atoms): 12 to 13 s each on 8 vCPUs (AMD EPYC).", "relaxations with the learned potential PET-MAD and D3(BJ) (74 atoms): 257 s on 8 vCPUs (AMD EPYC).", "search for the step's paths with the learned potential PET-MAD and D3(BJ) (77 atoms): 5,734 s on 16 vCPUs (AMD EPYC).", "starts for a second search with the learned potential PET-MAD and D3(BJ) (77 atoms): 237 s on 8 vCPUs (AMD EPYC).", "searches for saddles and their ends with a learned potential, and not DFT (77 atoms): 206 s on one shared H100.", "r²SCAN+rVV10 search for saddles and their ends in the DFT code, with the learned potential PET-MAD choosing the steps (77 atoms): 2,217 s on 16 vCPUs (Intel Xeon).", "first guesses at the step's saddles with the learned potential PET-MAD and D3(BJ) (77 atoms): 246 s on 16 vCPUs (AMD EPYC).", "relaxations with a learned potential, and not DFT (77 atoms): 38 s on one shared H100.", "checks of the proposed structures with the learned potential PET-MAD and D3(BJ) (77 atoms): 39 s on 8 vCPUs (Intel Xeon).", "rev-vdW-DF2 single point of a molecule in the DFT code, with a search for lower electronic states (3 atoms): 9 s on 8 vCPUs (AMD EPYC).", "RPBE single point of a molecule in the DFT code, with a search for lower electronic states (3 atoms): 6 s on 8 vCPUs (AMD EPYC).", "HSE06-D3(BJ) single point of a molecule in the DFT code, with a search for lower electronic states (3 atoms): 11 s on 8 vCPUs (AMD EPYC).", "rev-vdW-DF2 single point, with a search for lower electronic states (74 atoms): 198 s on 16 vCPUs (Intel Xeon).", "RPBE single point, with a search for lower electronic states (74 atoms): 325 s on 16 vCPUs (Intel Xeon).", "HSE06-D3(BJ) single point, with a search for lower electronic states (74 atoms): 27 s on one H100.", "rev-vdW-DF2 single points on 3 structures in the DFT code, with a search for lower electronic states (77 atoms): 978 s on 16 vCPUs (Intel Xeon).", "RPBE single points on 3 structures in the DFT code, with a search for lower electronic states (77 atoms): 1,219 s on 16 vCPUs (Intel Xeon).", "HSE06-D3(BJ) single points on 3 structures in the DFT code, with a search for lower electronic states (77 atoms): 75 s on one H100.", "r²SCAN+rVV10 force constants by finite differences in the DFT code, 4 runs (74 to 77 atoms): 1,502 to 2,319 s each on 16 vCPUs (AMD EPYC 9755, Intel Xeon 6975P-C).", "r²SCAN+rVV10 force constants by finite differences in the DFT code (3 atoms): 32 s on 8 vCPUs (AMD EPYC).", "search for adsorbed complexes with the learned potential PET-MAD and D3(BJ) (77 atoms): 185 s on 16 vCPUs (AMD EPYC)."]}